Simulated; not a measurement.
{"formula": "Cu2BeSnSe4", "space_group": "I-4", "property": "point defect", "of": {"defect": "Sn vacancy"}, "method": {"name": "HSE06 supercell at one k-point, with the atoms held where r²SCAN left them after a search in PBEsol, and corrected for its size", "program": "VASP 6.6.1, with our DFT code for the band gap and the permittivities, and pydefect 0.10.1 for the correction"}, "notes": ["Charges from +2 to −4 were calculated, in a supercell of 48 atoms whose images lie 10.4 Å apart. There, at one mean-value k-point, away from Γ, VASP relaxed 42 defect structures with PBEsol, and then, with r²SCAN, the best at each charge that the defect held. A relaxation stops, often at its first step in the second functional, once it is predicted to gain under 4 meV more in the first or 8 meV in the second, and that gain is counted. One that runs out of steps may have up to 50 meV left. The size correction (after Kumagai and Oba) uses a static permittivity of 11.9 to 12.5 by axis, from our DFT code's perturbation theory with r²SCAN. That functional gives this crystal a direct gap of only 0.48 eV, so the permittivity is a rough one, from a coarse k-mesh that avoids the points of high symmetry.", "The remaining notes are on the crystal's structure and ground state.", "r²SCAN puts Cu's and Ag's filled d levels too high, so such a compound's gap is typically 0.6 to 1.1 eV too narrow, and can close."], "caution": "Some of these results are doubtful; see the notes after them.", "values": {"host_band_gap_eV": 1.2, "stable_charges": null, "transition_levels": [{"charges": "+2/+1", "above_valence_band_eV": 0.24, "below_conduction_band_eV": 0.95}, {"charges": "+1/-1", "above_valence_band_eV": null, "below_conduction_band_eV": null}, {"charges": "-1/-2", "above_valence_band_eV": 0.77, "below_conduction_band_eV": 0.42}]}, "structure": {"cell": {"a": 5.593, "c": 11.016}, "sites": [["Cu", "2a", 0, 0, 0], ["Cu", "2c", 0, 0.5, 0.25], ["Be", "2b", 0, 0, 0.5], ["Sn", "2d", 0, 0.5, 0.75], ["Se", "8g", 0.224, 0.2507, 0.3871]], "relaxed_in": "r²SCAN", "starting_structure": "a calculated one, made by putting other elements into a structure from the Materials Project or the Crystallography Open Database and relaxing it with the learned potential PET-OMat"}, "ground_state": {"method": "r²SCAN", "program": "our DFT code", "energy_above_hull_meV_per_atom": 18, "magnetic_order": "none"}, "notes_on_the_results": {"notes": ["VASP then ran HSE06 on six of the defect's structures and on the perfect cell, with the atoms held. Those are the states that were stable in r²SCAN or might become so, and the hybrid hasn't tested any other charge. The valence-band top is the perfect cell's highest level, moved by r²SCAN's step from its k-point to the true top, and the gap of 1.2 eV is HSE06's by our DFT code. These values leave out spin–orbit coupling, which narrows the ground state's gap by 0.03 eV.", "The study in r²SCAN has these doubts. The closed shell at a charge of 0 came out unstable beside a stable open one, from whose structure it wasn't started. So a lower form or spin of it may have been missed, and its energy and levels aren't settled. That charge may be the lowest in mid-gap, so the energy there isn't settled. With the Fermi level at the conduction-band bottom, Cu on Sn's site and a distant vacancy of Cu together cost 1.9 eV less, so there this vacancy may turn into such a pair. The closed shell at a charge of −4 didn't come out stable, but may be, since in r²SCAN the size correction and the valence-band top's move to HSE06's come to over two thirds of its level's height. The hybrid ran only on its structures, so a level beside a charge of 0 isn't settled here either.", "As the Fermi level rises through the gap, the defect's charge seems to go from +2 to +1, then −1, then −2. (+2/+1) lies 0.24 eV above the valence-band top and 0.95 eV below the conduction-band bottom. (+1/−1) isn't settled, and came out 0.61 eV above the valence-band top and 0.59 eV below the conduction-band bottom. It takes more than one electron at once, but there the charge 0 lies 0.05 eV higher, so near that a negative U isn't shown. (−1/−2) lies 0.77 eV above the valence-band top and 0.42 eV below the conduction-band bottom.", "Counting from the valence-band top, the study from r²SCAN's energies, in the same gap, has (+2/+1) at 0.34 eV; (+1/−2) at 0.65 eV; (−2/−3) at 0.92 eV. Not all of that study's levels are settled.", "At a charge of −2, with two unpaired electrons and 46% of the atoms' spin on four Se, its 4 nearest Se (at first 2.57 Å away) move about 0.15 Å inwards. At a charge of −1, with one unpaired electron and 47% of the atoms' spin on four Se, its 4 nearest Se (at first 2.57 Å away) move about 0.15 Å inwards. At a charge of +1, with one unpaired electron and 73% of the atoms' spin on four Se, one Se atom nearby moves 2.7 Å, into the empty site, and then has 3 Se at 2.54 to 2.59 Å. At a charge of +2, one Se atom nearby moves 2.5 Å, into the empty site, and then has 3 Se at 2.49 Å.", "At a charge of −2 or above, the vacancy's holes can bond the anions around it in many ways. So further starting structures brought those anions together, or moved one towards the empty site. The most promising new structures, if any, were also relaxed in r²SCAN, and count where it finds them clearly lower. A still lower one isn't ruled out. That near the valence-band top, and at so high a charge, (+2/+1) may not lie in the gap at all, given the error of the correction for the cell's size.", "Each charge's spin was chosen at a k-point that splits degenerate levels, and in PBEsol unless another came close there, so a higher one may be the true one. At a charge of +1 and +2 it has in effect become Se on Sn's site beside a vacancy of Se. No barrier to that change was calculated, so a plain vacancy may persist, with other levels. Only the nearest neighbours are listed, so longer bonds may be left out."], "on_the_method": {"known_error": "This sort of defect wasn't checked systematically, but donors' levels deeper than 0.1 eV were 0.3 eV from measured ones on average, and anion vacancies' 0.5 eV."}}, "run_times": {"this_property": ["Our DFT code, r²SCAN single point (8 atoms, 4×4×4 k-mesh): 7 s on 4 vCPUs (AMD EPYC).", "Our DFT code, HSE06 single point with band energies (8 atoms, 5×5×5 k-mesh, bands at 1 k-point): 70 s on 16 vCPUs (AMD EPYC).", "Our DFT code, r²SCAN single point with band energies (8 atoms, 128 k-points, bands at 4 k-points): 10 s on 4 vCPUs (AMD EPYC).", "Our DFT code, r²SCAN DFPT permittivity and Born charges with their ground state (8 atoms, 4×4×4 k-mesh): 12 min on 4 vCPUs (AMD EPYC).", "Our DFT code, r²SCAN DFPT Γ-point phonons with their ground state (8 atoms, 4×4×4 k-mesh): 11 min on 16 vCPUs (AMD EPYC).", "pydefect, finite-size charge corrections, 46 runs: 2 to 3 s each on 4 vCPUs (AMD EPYC), summing to 1.7 min.", "Its runs, timed or not, include those on the perfect crystal, and the semilocal search for the defect's structures."]}}